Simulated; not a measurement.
{"formula": "Mn6ZnP4", "space_group": "P-6m2", "property": "magnetic moments under pressure", "method": {"name": "r²SCAN, from cells of slightly less and more volume with the shape and atoms relaxed, at 0 K", "program": "dft", "known_error": "In our tests of r²SCAN on three strongly magnetic metals, the net moment's fall with pressure was within 12% of the measured one in two of them, but three times too small in YFe₂, and in 29 crystals whose d ln m/d ln V was 1 or more, another meta-GGA found no magnetic order in half, and typically differed by a factor of two in the rest."}, "notes": ["r²SCAN can give V, Cr or Mn moments that are too large, or that the real metal lacks, and may then make it far too soft. In one test, on ten metals in which a third or more of the atoms were of those elements and had at least 1 μB, three bulk moduli were 24 to 43% below the measured ones, and the rest within 18%.", "The remaining notes are on the crystal's structure and ground state.", "r²SCAN can give a metal moments that are too large, or that the real one lacks, and can choose the wrong order.", "r²SCAN's large moments on Mn made several metals' volumes over 5% too large in our tests."], "caution": "The crystal's structure or ground state is in some doubt; see the notes after the results.", "values": {"log_moment_slope_with_log_volume": 1.71, "hydrostatic_bulk_modulus_GPa": 54.6}, "structure": {"cell": {"a": 7.073, "c": 3.405}, "sites": [["Mn", "3j", 0.5395, 0.4605, 0], ["Mn", "3k", 0.1971, 0.8029, 0.5], ["Zn", "1a", 0, 0, 0], ["P", "1c", "1/3", "2/3", 0], ["P", "3k", 0.8223, 0.1777, 0.5]], "relaxed_in": "r²SCAN", "starting_structure": "a calculated one from the Alexandria database"}, "ground_state": {"method": "r²SCAN", "program": "dft", "energy_above_hull_meV_per_atom": 63, "magnetic_order": "antiferromagnetic"}, "notes_on_the_results": {"notes": ["With 2% less and more volume (steps of 0.02 in ln V), and the shape and atoms relaxed, in the same magnetic order, the pressure changes by +1.11 and −1.08 GPa, which is a bulk modulus of 54.6 GPa. Each 1% of volume changes a by 0.34% and c by 0.32%.", "The integral of the spin density's size, which is 1.84 μB per atom, changes by −3.61% when squeezed and by +3.24% when stretched, so d ln m/d ln V is 1.71.", "The remaining notes are on the crystal's structure and ground state.", "A non-collinear magnetic order, of which none was calculated, is likely to be lower.", "In its magnetic order, a distortion strains the crystal by up to 0.3% and shifts atoms by up to 0.05 Å, which is averaged out in the structure that is given."]}, "run_times": {"this_property": ["r²SCAN relaxation in a fixed cell, 7 runs (22 atoms, 300 k-points, spin-polarised): from 67 s (2 steps) to 2.6 min (5 steps) on 16 vCPUs, summing to 14 min."]}}